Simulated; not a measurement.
{"formula": "CsTlSe4", "space_group": "Cm", "property": "effective masses", "method": {"name": "r²SCAN+rVV10 without spin–orbit coupling or phonons, as the bare bands' conductivity masses, averaged over each edge's carriers at 300 K", "program": "The DFT code and BoltzTraP2 26.3.1"}, "notes": ["A carrier's mass is the harmonic mean over directions.", "The distance to the next band is the least at one k-point, among the states within 0.1 eV of the edge.", "Spin–orbit coupling on its heavy atoms can change the masses markedly.", "Coordinates of k are in the reciprocal axes of the conventional cell.", "The remaining notes are on the crystal's structure and ground state.", "The ground state's two gaps alone don't show whether spin–orbit coupling has inverted the bands."], "caution": "Some of these results are doubtful; see the notes after them.", "values": {"electron_mass_mₑ": 0.18, "electron_masses_by_direction_mₑ": {"along b": 0.065, "at 9° from a": 0.93, "at 9° from the normal to the ab plane": 3.7}, "electron_density_of_states_mass_mₑ": 2.0, "effective_density_of_conduction_states_at_300_K_per_cm3": 6.8e+19, "conduction_bottom_at": "near k = (0.01, 0.5, −0.5)", "distance_to_the_next_conduction_band_eV": 1.74, "hole_mass_mₑ": 1.1, "hole_masses_by_direction_mₑ": {"along b": 0.73, "at 18° from c": 1.2, "at 18° from the normal to the bc plane": 2.4}, "hole_density_of_states_mass_mₑ": 4.0, "effective_density_of_valence_states_at_300_K_per_cm3": 2e+20, "valence_top_at": "near k = (0.33, 0, −0.29)", "distance_to_the_next_valence_band_eV": 0.24}, "structure": {"cell": {"a": 11.188, "b": 5.312, "c": 8.176, "beta": 129.2}, "sites": [["Cs", "2a", 0, 0, 0], ["Tl", "2a", 0.2089, 0, 0.6556], ["Se", "2a", 0.4234, 0, 0.4206], ["Se", "2a", 0.5874, 0, 0.7896], ["Se", "2a", 0.6545, 0, 0.3856], ["Se", "2a", 0.8511, 0, 0.3322]], "relaxed_in": "r²SCAN+rVV10", "starting_structure": "a calculated one from the Alexandria database"}, "ground_state": {"method": "r²SCAN+rVV10", "program": "dft", "energy_above_hull_meV_per_atom": 68, "magnetic_order": "none"}, "notes_on_the_results": {"notes": ["HSE06 puts the valence top at zone-boundary point k = (0.5, 0.5, 0), so the holes' masses may differ from these.", "Spin–orbit coupling may invert these bands, which would make these masses false.", "The remaining notes are on the crystal's structure and ground state.", "In r²SCAN+rVV10, a gap as narrow as this crystal's is often half the real one, or less."], "on_the_method": {"known_error": "Spin–orbit coupling takes much of this crystal's gap, so these masses can be far off, which our tests don't cover."}}, "run_times": {"this_property": ["r²SCAN+rVV10 single point with band energies, 2 runs (6 atoms, 144 k-points): 16 s (bands at 2 k-points) and 23 s (bands at 82 k-points) on 4 vCPUs (Intel Xeon).", "r²SCAN+rVV10 single point with band energies, 4 runs (6 atoms, 144 k-points): from 15 s (bands at 294 k-points) to 39 s (bands at 320 k-points) on 16 vCPUs (Intel Xeon), summing to 89 s.", "BoltzTraP2, band interpolation and Boltzmann transport (6 atoms, 3 bands, 608 irreducible k-points): 8 s on 4 vCPUs (AMD EPYC).", "Together these used 27 vCPU-minutes."]}}